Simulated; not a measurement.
{"formula": "Cu2Au4Zn", "space_group": "I4/mmm", "property": "orbital make-up of the electronic states", "method": {"name": "r²SCAN, with Löwdin's projections of the states", "program": "our DFT code", "known_error": "In our tests on 61 crystals, our DFT code and VASP agreed within 0.05 eV on a centre and 1 point on a share nine times in ten, but another choice of orbitals often changes a share by 10 to 60% of itself, and typically moves a centre by 0.1 eV, or by 0.3 for an early metal's d and 0.7 for a metal's p."}, "notes": ["Our DFT code projects the states on free atoms' orbitals, made orthogonal by Löwdin's method, and our own script averages over energy, so counts and shares are approximate.", "A shell's centre is the mean energy of the middle 80% of its filled states, over all its element's atoms, and its marks are the means around their 10% and 90% points. Its count includes its share of the bonds, so a formally empty shell has one too.", "In our tests against measurement (in arXiv:1505.05245 and arXiv:2007.11150), r²SCAN put the d states of Zn and Cd 1.6 to 3.2 eV too high.", "Energies are from the Fermi level, and states are counted down to −12 eV, or −17 for Zn 3d. A shell may have gaps between its marks, so its centre is a mean and needn't be a level. Weight in a distant band can pull a mark far out, and the centre too.", "Densities of states are of both spins, and are converged to about 5%, except beside narrow peaks and in dips. Those at the Fermi level are averaged over about 0.1 eV, so beside a steep edge they take in its tail.", "These states are calculated without spin–orbit coupling, which would split Au 5d."], "caution": "Some of these results are doubtful; see the notes after them.", "values": {"filled_shells": {"Cu 3d": {"electrons_per_atom": 9.8, "centre_eV": -2.56, "lower_mark_eV": -4.6, "upper_mark_eV": -1.7}, "Au 5d": {"electrons_per_atom": 9.8, "centre_eV": -4.68, "lower_mark_eV": -6.4, "upper_mark_eV": -2.7}, "Zn 3d": {"electrons_per_atom": 10.0, "centre_eV": -7.81, "lower_mark_eV": -8.1, "upper_mark_eV": -6.6}}, "states_at_the_fermi_level_per_eV_per_atom": 0.23, "mean_states_per_eV_per_atom_in_ranges_from_the_fermi_level": {"−1.5 to 0 eV": 0.31, "−0.3 to 0 eV": 0.3, "0 to 0.3 eV": 0.26, "0 to 1.5 eV": 0.27}, "shares_at_the_fermi_level_percent": {"Au 5d": 14, "Cu 3d": 10, "the rest": 75}, "states_at_the_fermi_level_per_eV_per_atom_of_its_element": {"Cu 3d": 0.084, "Au 5d": 0.057, "Zn 3d": 0.005}}, "structure": {"cell": {"a": 6.415, "c": 5.553}, "sites": [["Cu", "4c", 0, 0.5, 0], ["Au", "8f", 0.25, 0.25, 0.25], ["Zn", "2a", 0, 0, 0]], "relaxed_in": "r²SCAN", "starting_structure": "a calculated one from the Alexandria database"}, "ground_state": {"method": "r²SCAN", "program": "our DFT code", "energy_above_hull_meV_per_atom": 38, "magnetic_order": "none"}, "notes_on_the_results": {"notes": ["Within 1.5 eV of the Fermi level the density of states, per eV and atom and averaged over about 0.1 eV, is highest (0.49) at the lower end of that range. Within 1.5 eV of the Fermi level it is lowest (0.20) at +0.05 eV.", "The rest of the states lies in shells that aren't named, such as most elements' outer s, or in no orbital, as between the atoms. At the Fermi level it is so large that the named shells are a poor description. Most metals' empty p shells aren't projected on, so their neighbours' counts and shares take in part of that weight."]}, "run_times": {"this_property": ["Our DFT code, r²SCAN single point with density of states (7 atoms, 9×9×9 k-mesh, 16×16×16 k-mesh for the density of states): 19 s on 16 vCPUs (AMD EPYC)."]}}